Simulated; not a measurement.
{"formula": "LaHf2CuP4", "space_group": "Cmcm", "property": "band gap", "method": {"name": "HSE06, without phonons or spin–orbit coupling", "program": "dft", "known_error": "In our tests HSE06 closed several narrow gaps, of up to 0.3 eV, and an optical one of 0.75 eV. A zero can also be false where the real crystal has a lower symmetry."}, "structure": {"cell": {"a": 3.82, "b": 12.653, "c": 12.975}, "sites": [["La", "4c", 0, 0.1148, 0.25], ["Hf", "8f", 0, 0.3684, 0.061], ["Cu", "4c", 0, 0.8469, 0.25], ["P", "4a", 0, 0, 0], ["P", "4c", 0, 0.4437, 0.25], ["P", "8f", 0, 0.2669, 0.6136]], "relaxed_in": "r²SCAN", "starting_structure": "a calculated one from the Alexandria database"}, "values": {"band_gap_eV": 0.0}, "ground_state": {"method": "r²SCAN", "program": "dft", "energy_above_hull_meV_per_atom": 0, "band_gap_eV": 0.0, "band_gap_with_spin_orbit_eV": 0.0, "magnetic_order": "none"}, "run_times": {"this_property": ["HSE06 single point with band energies (16 atoms, 96 k-points, bands at 7 k-points): 43 s on 32 vCPUs (AMD EPYC)."]}}